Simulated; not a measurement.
{"formula": "Rb2Mn2C12O12·2H2O", "space_group": "P2_1/c", "property": "electric field gradients and quadrupole couplings", "method": {"name": "r²SCAN+rVV10", "program": "dft", "known_error": "In our tests on 74 crystals, none a known magnet or with a U, 83 quadrupole couplings lay typically 10% from the measured ones, but small ones can be far off, and in four salts with nearly degenerate d orbitals Fe's Mössbauer splittings were mostly 1.6 to 3 times too large."}, "notes": ["The gradients are for atoms at rest. Vzz is the tensor's principal value of largest size. A coupling is the size of eQVzz/h, for the isotope's tabulated quadrupole moment Q (Stone, IAEA, INDC(NDS)-0833, 2021). A site's number counts its element's sites in the structure's order.", "The gradients are those of the magnetic state, whose order, uneven filling of the orbitals or slight distortion can give a site a gradient or an asymmetry that the structure's symmetry forbids. Where it makes a site's atoms differ, the largest is given. An NQR line leaves out the hyperfine field of that order, which would split it.", "Our tests had no ²H. Where water or a CH₃, NH₃ or NH₄ group turns, a measured coupling is an average, and can be far smaller.", "The remaining notes are on the crystal's structure and ground state.", "Without a U, the gap in r²SCAN+rVV10 of a compound with moments on an open d shell can be several times too narrow.", "r²SCAN+rVV10 can choose the wrong magnetic order, or give one to a crystal that really has none."], "caution": "Some of these results are doubtful; see the notes after them.", "values": {"sites": {"Rb": {"Vzz_1e21_V_per_m2": 2.07, "asymmetry": 0.79, "isotope": "87Rb", "quadrupole_coupling_size_MHz": 6.69, "highest_NQR_line_MHz": 3.68}, "Mn": {"Vzz_1e21_V_per_m2": 3.6, "asymmetry": 0.6, "Vzz_axis": "towards a neighbouring O", "isotope": "55Mn", "quadrupole_coupling_size_MHz": 28.7, "highest_NQR_line_MHz": 8.11}, "H1": {"Vzz_1e21_V_per_m2": 4.02, "asymmetry": 0.12, "isotope": "2H", "quadrupole_coupling_size_MHz": 0.278, "highest_NQR_line_MHz": 0.216}, "H2": {"Vzz_1e21_V_per_m2": 3.65, "asymmetry": 0.13, "isotope": "2H", "quadrupole_coupling_size_MHz": 0.252, "highest_NQR_line_MHz": 0.197}, "C1": {"Vzz_1e21_V_per_m2": 2.39, "asymmetry": 0.04}, "C2": {"Vzz_1e21_V_per_m2": 3.59, "asymmetry": 0.31}, "C3": {"Vzz_1e21_V_per_m2": 2.32, "asymmetry": 0.19}, "C4": {"Vzz_1e21_V_per_m2": 2.17, "asymmetry": 0.22}, "C5": {"Vzz_1e21_V_per_m2": 3.73, "asymmetry": 0.25}, "C6": {"Vzz_1e21_V_per_m2": 3.55, "asymmetry": 0.29}, "O1": {"Vzz_1e21_V_per_m2": -13.5, "asymmetry": 0.31, "isotope": "17O", "quadrupole_coupling_size_MHz": 8.33, "highest_NQR_line_MHz": 2.45}, "O2": {"Vzz_1e21_V_per_m2": -13.0, "asymmetry": 0.51, "isotope": "17O", "quadrupole_coupling_size_MHz": 8.04, "highest_NQR_line_MHz": 2.31}, "O3": {"Vzz_1e21_V_per_m2": -10.4, "asymmetry": 0.99, "isotope": "17O", "quadrupole_coupling_size_MHz": 6.43, "highest_NQR_line_MHz": 1.7}, "O4": {"Vzz_1e21_V_per_m2": -12.9, "asymmetry": 0.61, "isotope": "17O", "quadrupole_coupling_size_MHz": 8.0, "highest_NQR_line_MHz": 2.26}, "O5": {"Vzz_1e21_V_per_m2": -13.1, "asymmetry": 0.59, "isotope": "17O", "quadrupole_coupling_size_MHz": 8.09, "highest_NQR_line_MHz": 2.29}, "O6": {"Vzz_1e21_V_per_m2": -14.8, "asymmetry": 0.77, "isotope": "17O", "quadrupole_coupling_size_MHz": 9.14, "highest_NQR_line_MHz": 2.51}, "O7": {"Vzz_1e21_V_per_m2": -12.3, "asymmetry": 0.61, "isotope": "17O", "quadrupole_coupling_size_MHz": 7.64, "highest_NQR_line_MHz": 2.15}}}, "structure": {"cell": {"a": 8.369, "b": 10.937, "c": 9.347, "beta": 118.32}, "sites": [["Rb", "4e", 0.1247, 0.1785, 0.1326], ["Mn", "4e", 0.4178, 0.5985, 0.6817], ["H", "4e", 0.3808, 0.1093, 0.4828], ["H", "4e", 0.418, 0.2478, 0.5228], ["C", "4e", 0.0564, 0.5594, 0.9012], ["C", "4e", 0.1251, 0.6128, 0.7921], ["C", "4e", 0.1179, 0.0096, 0.6682], ["C", "4e", 0.1724, 0.5528, 0.0684], ["C", "4e", 0.2422, 0.0302, 0.8474], ["C", "4e", 0.3441, 0.6266, 0.1367], ["O", "4e", 0.0448, 0.6997, 0.7016], ["O", "4e", 0.2103, 0.5267, 0.4478], ["O", "4e", 0.2615, 0.5549, 0.7993], ["O", "4e", 0.3283, 0.7317, 0.0761], ["O", "4e", 0.3664, 0.1088, 0.8829], ["O", "4e", 0.3871, 0.1718, 0.559], ["O", "4e", 0.4899, 0.5845, 0.2482]], "relaxed_in": "r²SCAN+rVV10", "starting_structure": "a measured one from the Crystallography Open Database"}, "ground_state": {"method": "r²SCAN+rVV10", "program": "dft", "energy_above_hull_meV_per_atom": 123, "magnetic_order": "antiferromagnetic"}, "notes_on_the_results": {"notes": ["By Löwdin's projections, Mn's d orbitals hold 5.21 electrons, and dxy + dx²−y² − (dxz + dyz)/2 − dz² is +0.02, with z along the axis of Vzz. These counts move charge from anions to cations, so they compare only between sites with like neighbours, and to about 0.03 electron. A positive imbalance makes Vzz more positive, but uneven p orbitals, which aren't counted, often outweigh it.", "Where the asymmetry is near 1, Vzz's sign and axis say little."]}, "run_times": {"this_property": ["r²SCAN+rVV10 single point with electric field gradients (68 atoms, 60 k-points, spin-polarised): 3.2 min on 16 vCPUs (AMD EPYC).", "r²SCAN+rVV10 single point (68 atoms, 60 k-points, spin-polarised): 4.5 min on 16 vCPUs (AMD EPYC).", "Together these used 2.0 vCPU-hours."]}}